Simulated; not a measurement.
{"material": "rutile TiO₂ with 2 Sc for Ti and 1 O vacancy in 8 formula units, in the lowest arrangement found, as a (110) film clamped to the lattice of SnO₂", "wanted": "its permittivity, soft modes and gap, as a capacitor's dielectric", "series": ["rutile TiO₂ with 2 M for Ti and 1 O vacancy in 8 formula units, in the lowest arrangement found, as a (110) film clamped to the lattice of SnO₂: M changes", "rutile TiO₂ with 2 Sc for Ti and 1 O vacancy in 8 formula units, in the lowest arrangement found, as a (110) film clamped to the lattice of an electrode: the electrode changes", "rutile TiO₂ with 2 Sc for Ti and 1 O vacancy in 8 formula units, in the lowest arrangement found, as a (hkl) film clamped to the lattice of SnO₂: the film's plane changes"], "method": "Plane-wave PAW DFT in VASP 6.6.1 (a patched build, r10), at 0 K and without spin, in a neutral periodic cell, Ti₆Sc₂O₁₅. It has a cutoff of 600 eV, mostly the GW potentials, a correction for Pulay stress, and 16 k-points, moved a quarter of a step off Γ. The learned potential PET-MAD relaxed all 16 distinct arrangements of the added and missing atoms, and the film keeps the stress-free cell's. It then searched for distortions from 33 shaken starts, and PBEsol relaxed its lowest 2 minima and went on from the lowest. The arrangements had two searches, of which the second and longer favoured symmetric ones, and replaced the first only if PBEsol put it 3 meV per formula unit lower. As the cell repeats, its added Sc atoms form endless sheets of sites under 4.7 Å apart. Each functional relaxed the atoms and the lattice itself, and went on downhill wherever a vibration at Γ was unstable, alone or with a strain, whose stiffness was taken from the learned potential. So only distortions with this cell's period were tried. The film is a bulk cell with no surfaces, which can stretch and shear out of its plane. Its strain is counted from the stress-free cell's lattice in the same functional, with the shear that its dopants' order gives it, and is positive in tension. The electrode gives only its lattice, which is relaxed in that functional without spin. The misfit is between the two crystals' lattices, each averaged to its ideal phase's symmetry. Force constants are by central differences: along all 66 directions in PBEsol, and along the soft and polar ones (14 in r²SCAN+rVV10 and 11 in the LDA) in the others, with PBEsol's between the rest. Optical permittivities and Born charges are by perturbation theory, which VASP doesn't have for meta-GGAs. So each permittivity that is labelled r²SCAN+rVV10 has that functional's structure and forces, but PBEsol's optical part and Born charges on that structure. For fields of 1 MV/cm, the atoms are relaxed at fixed strain under the field's forces on their zero-field Born charges, with the symmetry that the field leaves. Gaps are on a finer mesh through Γ. A hybrid's is for the r²SCAN+rVV10 structure, as PBEsol's gap there plus the hybrid's change from it on a coarse mesh. The dielectric-dependent hybrid is PBE0 with its share of exact exchange set to 1 over PBEsol's mean optical permittivity there.", "definitions": "Permittivities are relative and at fixed strain, for one domain with classical ions at 0 K, and have no part from moving walls, hopping defects or carriers. a, b and c are the conventional axes of the ideal rutile structure, as this cell deforms them. Where it shears them, values along a, b and c are along the three perpendicular directions that lie nearest to them. A mean is a third of the trace. A numerical range is for every force constant being 0.1 eV/Å² stiffer or softer, and a permittivity is given as over a value where a direction that carries a dipole is too flat to resolve. The permittivity between two fields is the change in electric displacement over the change in field, each applied to the relaxed cell. An axis's soft mode is the lowest transverse vibration that gives at least a tenth of the ions' permittivity along it, or else the one that gives most. Where several give about a tenth, a slight change in the forces can change which that is. Even with no strain, a film's plane can split equal vibrations, and so their share. A negative frequency is an imaginary one. A polar distortion is one that allows a polarisation which the ions on their ideal sites wouldn't, and may be only a dopant's off-centring. Shifts are from the nearest ideal sites, less the anions' mean shift. Their polarisation has no part from the electrons, and includes that of the atoms that move around a dopant or vacancy, which isn't ferroelectricity. Space groups hold within 0.012 Å, and coordinations are Hoppe's effective ones. A cell's framework is the bonds of the cations on Ti's sites, up to 1.3 times each one's mean length. The cell counts as its phase while it keeps most of the ideal framework's bonds, gains few others, and keeps roughly its shape, so it may be tilted, distorted, or rebuilt around a dopant.", "known_errors": ["Against measurements, where the first method is judged by marks that were set beforehand. In these checks alone, a cell with any polar distortion counts as having a 1/ε of 0, since none of the measured crystals is ferroelectric.", "1/ε of rutile, anatase, SnO₂ and GeO₂ at room temperature, in r²SCAN+rVV10, PBEsol and the LDA: 7 values are off by a mean 27%, 31% and 21%, or with signs −23%, −31% and −19% (mark 20%). That misses.", "1/ε of rutile, titanates and BaZrO₃ under 50 K, in r²SCAN+rVV10, PBEsol and the LDA: 6 values are off by a mean 32%, 49% and 31%, or with signs −27%, −49% and −2.7% (mark 20%). That misses.", "1/ε between undoped oxides or their axes, in r²SCAN+rVV10, PBEsol and the LDA: 20 changes are off by 23%, 24% and 26% of their mean size (mark 50%); the sign is right in 20, 20 and 20 of 20 (mark 80%). That passes. Scored again afterwards, with each polar cell's own permittivity: 20 changes are off by 24%, 26% and 26% of their mean size; the sign is right in 20, 19 and 20 of 20.", "1/ε with doping or alloying, in rutile, perovskites and MgO, where Al in rutile has only a sign, in r²SCAN+rVV10, PBEsol and the LDA: 7 changes are off by 132%, 122% and 136% of their mean size (mark 50%); the sign is right in 8, 5 and 7 of 10 (mark 80%). That misses. Scored again afterwards, with each polar cell's own permittivity: 7 changes are off by 62%, 72% and 63% of their mean size; the sign is right in 8, 6 and 7 of 10.", "Anatase's soft mode under strain, with no measurement on strained rutile, in r²SCAN+rVV10, PBEsol and the LDA: 3 changes are off by 113%, 121% and 62% of their mean size (mark 50%); the sign is right in 3, 3 and 3 of 3 (mark 100%). That misses.", "SrTiO₃'s permittivity between ±1 MV/cm at room temperature, from a fit that is probably extrapolated, and which of two directions in rutile a field lowers more, in r²SCAN+rVV10, PBEsol and the LDA: 1 value is off by 39%, 54% and 17%, or with signs 39%, 54% and 17% (mark 30%); the sign is right in 1, 1 and 1 of 1 (mark 100%). That misses.", "Undoped oxides' soft modes at room temperature, in r²SCAN+rVV10, PBEsol and the LDA: 11 values are off by a mean 17%, 27% and 15%, or with signs −14%, −27% and −9% (mark 15%). That misses.", "Lattice constants from rutile to RuO₂, IrO₂ and SnO₂, in r²SCAN+rVV10, PBEsol and the LDA: 6 changes are off by 10%, 17% and 16% of their mean size (mark 20%); the sign is right in 6, 6 and 6 of 6 (mark 100%). That passes.", "Undoped oxides' lattice constants at room temperature, in r²SCAN+rVV10, PBEsol and the LDA: 12 values are off by a mean 0.2%, 0.3% and 1.2%, or with signs −0.2%, −0.3% and −1.2% (mark 0.5%). That passes.", "Undoped oxides' optical permittivity, which for the first method is PBEsol's on its structure, in r²SCAN+rVV10, PBEsol and the LDA: 7 values are off by a mean 15%, 16% and 15%, or with signs 15%, 16% and 15% (mark 10%). That misses.", "Undoped oxides' gaps, mostly optical ones, in HSE06, the dielectric-dependent hybrid, r²SCAN+rVV10, PBEsol and the LDA: 18 values are off by a mean 8%, 6%, 29%, 42% and 40%, or with signs −2.6%, 3.0%, −29%, −42% and −40% (mark 10%); 11 changes are off by 38%, 20%, 38%, 48% and 43% of their mean size (mark 50%); the sign is right in 10, 11, 10, 9 and 10 of 11 (mark 80%). That passes.", "Undoped rutile TiO₂ is much too soft here. Its permittivity in r²SCAN+rVV10 is about 270 along a and 440 along c, against a measured 90 and 167 at room temperature, and 115 and 251 at 4 K (Samara and Peercy). So it probably turns polar too readily with strain or dopants. In PBEsol even the stress-free crystal distorts, by its vibration at (½, ½, ¼), which the real one doesn't.", "A ferroelectric cell's permittivity is that of one frozen domain. So a dopant or strain that makes it more polar can lower it here, and yet raise it at room temperature, by bringing the Curie point nearer. No such permittivity has a check against measurements.", "A finer k-mesh moved a soft mode's force constant by up to 0.1 eV/Å² in rutile, anatase and SrTiO₃, which is about 3% of a permittivity of 100, and 30% of one of 1,000. Equivalent axes can differ by as much. Four cases were repeated whole on finer meshes, which moved their gaps by under 1%.", "In the first 63 repeats in Quantum ESPRESSO, with other potentials, PBEsol's 1/ε differed by a median 3%. Soft crystals differed more: KTaO₃'s permittivity was about 330 here and 2,500 there, and BaO's 109 and 75.", "A doped cell is one arrangement, and not an average over them. So the arrangement, and the cell's shape, can decide the sign of a change, and of a trend with the share.", "The learned potential slightly favours polar forms. Of the first 135 cells that were searched again from another seed, two ended lower, by 1 and 4 meV per formula unit. "], "doubts": ["Some of these results are doubtful; see the notes after them."], "static_permittivity_normal_to_the_film": {"r²SCAN+rVV10": 28.7, "PBEsol": 30.0, "LDA": 27.7}, "static_permittivity_along_a_b_c": {"r²SCAN+rVV10": [55.4, 52.9, 70.8], "PBEsol": [45.7, 44.0, 84.8], "LDA": [49.9, 49.5, 80.0]}, "mean_static_permittivity": {"r²SCAN+rVV10": 59.7, "PBEsol": 58.2, "LDA": 59.8}, "principal_static_permittivities": {"r²SCAN+rVV10": [28.7, 70.8, 79.6], "PBEsol": [29.9, 59.8, 84.8], "LDA": [27.7, 71.7, 80.0]}, "optical_permittivity_along_a_b_c": {"PBEsol on the r²SCAN+rVV10 structure": [5.79, 5.77, 6.46], "PBEsol": [5.66, 5.62, 6.37], "LDA": [5.81, 5.78, 6.5]}, "normal to the film": {"static_permittivity's_numerical_range": {"r²SCAN+rVV10": [28.1, 29.4], "PBEsol": [29.3, 30.7], "LDA": [27.2, 28.2]}, "permittivity_between_fields_of_±1_MV_per_cm": {"r²SCAN+rVV10": 29.1, "PBEsol": 29.9, "LDA": 27.8}, "polarisation_gained_in_each_field_uC_per_cm2": {"r²SCAN+rVV10": [2.32, 2.66], "PBEsol": [2.39, 2.71], "LDA": [2.28, 2.46]}, "energy_stored_in_each_field_J_per_cm3": {"r²SCAN+rVV10": [1.13, 1.36], "PBEsol": [1.16, 1.37], "LDA": [1.13, 1.25]}}, "soft_mode_along_a_b_c_per_cm": {"r²SCAN+rVV10": [130, 118, 141], "PBEsol": [118, 118, 88], "LDA": [148, 124, 91]}, "its_share_of_the_ions'_permittivity": {"r²SCAN+rVV10": [0.22, 0.15, 0.27], "PBEsol": [0.11, 0.13, 0.21], "LDA": [0.21, 0.16, 0.23]}, "the_cell's_lowest_and_highest_optical_vibration_per_cm": {"PBEsol": [88, 788]}, "gap_eV": {"r²SCAN+rVV10": 2.52, "PBEsol": 2.18, "LDA": 2.15, "HSE06": 3.76, "dielectric-dependent hybrid": 3.71}, "dielectric-dependent_hybrid's_share_of_exact_exchange": 0.167, "space_group": {"r²SCAN+rVV10": "Cm, with a polar distortion", "PBEsol": "Cm, with a polar distortion", "LDA": "Cm, barely polar"}, "a_b_c_A": {"r²SCAN+rVV10": [4.653, 4.604, 3.203], "PBEsol": [4.661, 4.598, 3.214], "LDA": [4.619, 4.56, 3.194]}, "angles_deg": {"r²SCAN+rVV10": [90.0, 90.0, 89.3], "PBEsol": [90.0, 90.0, 89.6], "LDA": [90.0, 90.0, 90.0]}, "volume_per_formula_unit_A3": {"r²SCAN+rVV10": 34.31, "PBEsol": 34.44, "LDA": 33.63}, "mean_polar_shift_of_Ti_along_a_b_c_A": {"r²SCAN+rVV10": [0.022, 0.038, 0.0], "PBEsol": [0.02, 0.031, 0.0], "LDA": [0.012, 0.028, 0.0]}, "polarisation_of_the_ions'_shifts_by_formal_charges_uC_per_cm2": {"r²SCAN+rVV10": 3.0, "PBEsol": 2.1, "LDA": 0.9}, "as_a_film": {"normal_along_a_b_c": [0.7, 0.71, 0.0], "electrode's_a_c_A": {"r²SCAN+rVV10": [4.747, 3.201], "PBEsol": [4.769, 3.211], "LDA": [4.724, 3.192]}, "strain_of_a_c_that_sets_the_plane_percent": {"r²SCAN+rVV10": [2.37, 4.79], "PBEsol": [2.64, 5.53], "LDA": [2.8, 5.59]}, "mean_stress_in_the_plane_GPa": {"r²SCAN+rVV10": 13.6, "PBEsol": 13.3, "LDA": 15.7}, "energy_over_the_stress-free_cell_meV_per_formula_unit": {"r²SCAN+rVV10": 120.7, "PBEsol": 141.2, "LDA": 161.6}}, "what_explains_them_in_r²SCAN+rVV10": {"by_element": {"Ti": {"mean_bond_A": 1.935, "shortest_bond_A": 1.79, "coordination": 5.0, "largest_shift_A": 0.42, "mean_PBEsol_born_charge_along_a_b_c_e": [5.21, 5.21, 6.09]}, "Sc": {"mean_bond_A": 2.128, "shortest_bond_A": 2.058, "coordination": 5.9, "largest_shift_A": 0.09, "mean_PBEsol_born_charge_along_a_b_c_e": [4.31, 4.33, 4.77]}, "O": {"largest_shift_A": 0.2, "mean_PBEsol_born_charge_along_a_b_c_e": [-2.66, -2.66, -3.07]}}, "framework's_bonds": {"ideal": 45, "lost": 0, "new": 0}, "cations_on_the_sites_beside_each_anion_vacancy": ["Ti Ti Ti"], "valence_edge": {"over_the_mean_potential_at_the_oxygen_cores_eV": 122.52, "elements'_shares": {"O": 0.99}}, "conduction_edge": {"over_the_mean_potential_at_the_oxygen_cores_eV": 125.03, "elements'_shares": {"Ti": 0.91, "O": 0.07}}}, "changes": {"from": "rutile TiO₂ with 2 Sc for Ti and 1 O vacancy in 8 formula units, in the lowest arrangement found, as a (110) film at 0% biaxial strain", "1000 over the static permittivity normal to the film": {"r²SCAN+rVV10": -17.6, "PBEsol": -18.7, "LDA": -11.7, "methods_agree_on_the_sign": "yes"}, "1000 over the mean static permittivity": {"r²SCAN+rVV10": -9.5, "PBEsol": -7.8, "LDA": -9.9, "methods_agree_on_the_sign": "yes"}, "the permittivity between fields of ±1 MV/cm normal to the film": {"r²SCAN+rVV10": 10.0, "PBEsol": 10.7, "LDA": 6.9, "methods_agree_on_the_sign": "yes"}, "the gap, in eV": {"r²SCAN+rVV10": -0.17, "PBEsol": -0.14, "LDA": -0.11, "HSE06": -0.17, "dielectric-dependent hybrid": -0.17, "methods_agree_on_the_sign": "yes"}}, "wholly_in_r²SCAN+rVV10": {"method": "The same structure and force constants, with r²SCAN+rVV10's own optical permittivity and Born charges, from finite fields on a k-mesh of their own. In tests in PBEsol, such meshes made the optical permittivity 2 to 3% too low.", "static_permittivity_along_a_b_c": [53.4, 50.6, 67.9], "optical_permittivity_along_a_b_c": [5.14, 5.12, 5.79]}, "r²SCAN+rVV10_structure": {"cell_A": [[4.705, 4.607, 0.0], [4.602, -4.602, 0.0], [-4.653, -0.002, -6.406]], "fractional_positions": {"Ti": "0.3726 0.8875 0.7987; 0.0740 0.5889 0.2013; 0.8723 0.3787 0.7312; 0.2627 0.2232 0.5000; 0.6412 0.1476 0.2688; 0.8123 0.7638 0.5000", "Sc": "0.9846 0.0028 0.9957; 0.4889 0.5071 0.0043", "O": "0.3676 0.1582 0.7288; 0.3718 0.5815 0.7428; 0.0851 0.7501 0.5000; 0.1290 0.3387 0.2572; 0.1387 0.9294 0.2712; 0.1684 0.4955 0.9873; 0.8661 0.0570 0.7253; 0.8606 0.6659 0.7261; 0.5540 0.2504 0.5000; 0.9437 0.2520 0.5000; 0.6345 0.4398 0.2739; 0.3105 0.0040 0.0159; 0.6811 0.0082 0.0127; 0.6408 0.8317 0.2747; 0.7946 0.4880 0.9841"}}, "notes_on_the_results": {"doubts": ["The dopants have one of several orientations to the film, the same at every strain. In the stress-free cell, PBEsol's permittivity is 19.2 normal to this plane, and 19.2 to 59.4 over the planes that are equivalent without dopants or distortions.", "Since the film keeps the shear of its dopants' order, lengths in its plane differ by up to 3.1% in r²SCAN+rVV10 from those of an unsheared film on that electrode, whose permittivity could differ by tens of percent.", "In r²SCAN+rVV10 and PBEsol the cell is polar, so its permittivity may be a frozen ferroelectric's, and far from that at room temperature."]}, "run_times": ["a search with the learned potential PET-MAD, 3 runs (12 to 23 atoms): 35 to 118 s each on 16 vCPUs (AMD EPYC, Intel Xeon).", "a search with the learned potential PET-MAD (23 atoms): 119 s on 32 vCPUs (AMD EPYC).", "PBEsol relaxation in VASP, 6 runs (12 to 23 atoms): 179 to 358 s each on 16 vCPUs (AMD EPYC, Intel Xeon).", "PBEsol forces on displaced atoms in VASP, 10 runs (23 atoms): 731 to 1,512 s each on 16 vCPUs (AMD EPYC, Intel Xeon).", "r²SCAN+rVV10 relaxation in VASP, 3 runs (12 to 23 atoms): 706 to 1,290 s each on 16 vCPUs (AMD EPYC, Intel Xeon).", "PBEsol permittivity and Born charges by perturbation theory in VASP, 3 runs (23 atoms): 1,005 to 1,629 s each on 16 vCPUs (AMD EPYC).", "r²SCAN+rVV10 forces on displaced atoms in VASP, 11 runs (23 atoms): 752 to 1,549 s each on 16 vCPUs (AMD EPYC, Intel Xeon).", "r²SCAN+rVV10 relaxation under constant forces in VASP, 2 runs (23 atoms): 1,319 to 1,740 s each on 16 vCPUs (AMD EPYC).", "r²SCAN+rVV10 levels on a fine mesh in VASP (23 atoms): 715 s on 16 vCPUs (AMD EPYC).", "PBEsol relaxation under constant forces in VASP, 2 runs (23 atoms): 254 to 325 s each on 16 vCPUs (AMD EPYC).", "PBEsol levels on a fine mesh in VASP, 3 runs (23 atoms): 245 to 279 s each on 16 vCPUs (AMD EPYC, Intel Xeon).", "LDA relaxation in VASP, 3 runs (12 to 23 atoms): 331 to 656 s each on 16 vCPUs (AMD EPYC).", "LDA forces on displaced atoms in VASP, 4 runs (23 atoms): 285 to 1,452 s each on 16 vCPUs (AMD EPYC, Intel Xeon).", "LDA permittivity and Born charges by perturbation theory in VASP (23 atoms): 1,052 s on 16 vCPUs (AMD EPYC).", "LDA relaxation under constant forces in VASP, 2 runs (23 atoms): 239 to 299 s each on 16 vCPUs (AMD EPYC).", "LDA levels on a fine mesh in VASP (23 atoms): 281 s on 16 vCPUs (AMD EPYC).", "HSE06 single point in VASP, 2 runs (23 atoms): 423 to 594 s each on 32 vCPUs (AMD EPYC, Intel Xeon).", "dielectric-dependent hybrid single point in VASP (23 atoms): 483 s on 32 vCPUs (AMD EPYC).", "r²SCAN+rVV10 permittivity and Born charges in finite fields in VASP (23 atoms): 1,333 s on 32 vCPUs (AMD EPYC)."]}